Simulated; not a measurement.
{"formula": "Pr2(CN2)3", "space_group": "C2/m", "property": "refractive index and optical absorption", "method": {"name": "r²SCAN by independent particles, moved to HSE06's gap, without excitons, local fields, phonons or spin–orbit coupling", "program": "our DFT code", "known_error": "We have no test with 4f electrons held in the core, and in our tests on 54 other crystals with direct gaps over 1.2 eV, it missed the refractive index measured below the gap by 3% on average."}, "notes": ["Local fields, which are strong in a molecule or a molecular ion, would lower the index most along its bonds, and can halve the birefringence. The 4f electrons of Pr are held in the core, so every transition from or to them is missing, and the real crystal can absorb light below these onsets.", "The onsets share the error of HSE06's gap. In our tests on six semiconductors with 4f electrons in the core, HSE06's gap was narrower than the measured one, mostly an edge of absorption, by 0.35 eV on average and by up to 0.6.", "Coordinates of k are in the reciprocal axes of the conventional cell.", "The remaining notes are on the crystal's structure and ground state.", "Pr is calculated as trivalent, with its 4f electrons held in the core, so their moment and levels are left out. Its PAW file is pslibrary's, regenerated with an added f projector that was set by agreement with VASP.", "The gap in r²SCAN is usually too narrow, but the 4f levels that are left out, above all Pr's and Tb's, can really lie inside a wide gap, and make the real one narrower still."], "caution": "The crystal's structure or ground state is in some doubt; see the notes after the results.", "structure": {"cell": {"a": 14.97, "b": 4.014, "c": 5.351, "beta": 96.3}, "sites": [["Pr", "4i", 0.1349, 0, 0.5737], ["C", "2a", 0, 0, 0], ["C", "4i", 0.3277, 0, 0.9044], ["N", "4i", 0.0108, 0, 0.23], ["N", "4i", 0.3109, 0, 0.6723], ["N", "4i", 0.3415, 0, 0.1318]], "relaxed_in": "r²SCAN", "starting_structure": "a calculated one, made by putting other elements into a structure from the Materials Project or the Crystallography Open Database and relaxing it with the learned potential PET-OMat"}, "values": {"refractive_index_at_long_wavelengths": 2.06, "electronic_permittivity": 4.24, "refractive_index_at_589_nm": 2.13, "refractive_index_at_589_nm_by_polarisation": {"along b": 1.81, "at 3° from a": 1.86, "nearly perpendicular to the ab plane": 2.62}, "birefringence_at_long_wavelengths": 0.722, "birefringence_at_589_nm": 0.812, "abbe_number": 21, "onset_of_direct_absorption_at_1_per_μm_eV": 3.67, "onset_above_band_gap_eV": 0.11, "onset_of_direct_absorption_at_10_per_μm_eV": 4.54, "direct_absorption_at_589_nm_per_μm": 0, "efficiency_of_an_ideal_solar_cell_0.5_μm_thick_by_direct_absorption_percent": 0.6}, "ground_state": {"method": "r²SCAN", "program": "our DFT code", "energy_above_hull_meV_per_atom": 0, "magnetic_order_without_4f_moments": "none"}, "notes_on_the_results": {"notes": ["Every transition is moved up by 0.78 eV, which makes the least direct gap 3.67 eV, as in HSE06. The band gap in HSE06 is 3.57 eV, and without phonons nothing is absorbed between the two.", "The transition across r²SCAN's least direct gap, at a point near k = (1, 0.34, 0), is weak: its Kane energy 2|p|²/m is 0.58 eV, as a mean over polarisations. The first transition at that point whose mean Kane energy is 1 eV or more lies 0.88 eV higher.", "Some polarisation reaches 1 per μm at 3.67 eV, and at 4.51 eV all of them do, a spread of 0.84 eV. The first polarisation lies nearly perpendicular to the ab plane and the last along b, 90° apart.", "Up to 11 eV, the mean ε₂, smoothed by 0.1 eV, has peaks of 0.67 at 3.9 eV, 6.0 at 5.7 eV and 6.1 at 6.9 eV.", "The remaining notes are on the crystal's structure and ground state.", "Learned potentials relaxed some other structures of this formula and put them higher, and DFT didn't calculate them, so one may still be lower."]}, "run_times": {"this_property": ["Our DFT code, HSE06 single point with band energies (11 atoms, 64 k-points, bands at 5 k-points): 74 s on 16 vCPUs (AMD EPYC).", "Our DFT code, r²SCAN single point with independent-particle optics (11 atoms, 120 k-points, 77 bands, k·p interpolation between the k-points): 42 s on 4 vCPUs (Intel Xeon).", "Our DFT code, r²SCAN single point with independent-particle optics (11 atoms, 120 k-points, 1 k-point for the optics, 29 empty bands): 16 s on 4 vCPUs (Intel Xeon).", "Together these used 24 vCPU-minutes."]}}